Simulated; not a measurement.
{"step": "Ni(iPr-dad)2* → Ni(CH3CH(CH2)NCHCHNCH(CH3)CH3)(iPr-dad)* + H*", "abbreviations": {"iPr-dad": "1,4-diisopropyl-1,4-diazabutadiene, C8H16N2"}, "face": "NiAl(100)", "about": "Part of a network of reactions for the thermal atomic layer deposition of NiAl on itself. The slab was cut from the crystal at rev-vdW-DF2's lattice (a = 2.881 Å), and is 8.6 Å thick, with its lowest 57% of atoms held and Al outermost. In rev-vdW-DF2 its surface energy is 26% above that of the lowest face that was tried, (110), at chemical potentials midway between those of the film's equilibria with its two neighbouring solids. In rev-vdW-DF2's tests of this slab with Cl, CO and an adatom, a finer k-mesh than the energies' moved an energy of adsorption by up to 0.02 eV (1.4%), a wider cell (where the site was the same) by 0.007 eV (0.4%), and more held layers by 0.03 eV (1.9%), where the percentages are of those energies' mean size.", "method": "Plane-wave PAW DFT in our DFT code. rev-vdW-DF2 made the structures and vibrations, from starts that learned potentials proposed, and r²SCAN+rVV10, optB88-vdW and RPBE are single points on those structures. optB88-vdW is close kin to rev-vdW-DF2, so their agreement shows little, and RPBE has no dispersion, so it binds large fragments too weakly. A star marks what is adsorbed. Each fragment is alone in its cell on a clean face, where a film that grows is crowded and rough. Energies are electronic, with no zero-point energy unless they say so. The slab is Al72Ni54, with its lowest 72 atoms held, in a cell of 1.49 nm² by 30 Å, with a dipole correction. Its k-mesh is 2×2 shifted for structures and 3×3 shifted for energies, which are extrapolated from a Gaussian smearing of 0.2 eV. Each energy had a search for lower electronic states. rev-vdW-DF2's also tested for a magnet, and the other methods have spin only where it found one. Wavenumbers are with the slab held still, so by the reduced mass the stretch of a bond to one of its atoms is too low, by up to about half where that atom is much the lighter. Reactants and products are each at their lowest found, and apart, from runs that aren't among those timed here. For a metal complex that any cycle doses, a whole silane, H2, O2, O3 and N2O, that is only among the forms in which it lands from the gas. Free molecules and solids were relaxed in rev-vdW-DF2 too, in cells and meshes of their own, and each method has one cutoff for them and the slab. Atoms count as bonded within 1.22 times the sum of their covalent radii plus 0.1 Å, and hollows of different stacking aren't told apart.", "search": "The learned potential PET-MAD began 18 scans and 40 guesses with the bonds half made, and refined the lowest, which it also tried at 24 other places. Another learned potential climbed from 32 copies of the lowest tops. DFT tried 4 of the lowest paths, and a lower one may exist. Moves between sites and conformers are taken to be faster than the step. One calculator jumped between all these structures, which is the likely cause of any warning on its trajectory's energy.", "known_errors": ["Against 15 barriers of small molecules on Ru, Rh, Ir and NiAl, derived from measurements (three are those of functionals that match molecular beams, one of them RPBE), the mean absolute error was 0.41 eV (46% of the mean size) in rev-vdW-DF2, 0.50 (55%) in r²SCAN+rVV10, 0.35 (39%) in optB88-vdW and 0.16 (18%) in RPBE. On average rev-vdW-DF2 put the 7 from the gas 0.56 eV (77%) too low, the 5 splittings on the surface 0.29 eV (31%) too low and the 3 recombinations 0.28 eV (22%) too high. In rev-vdW-DF2, 29 differences between them of over 0.2 eV (0.87 on average) were 58% off, and 86% had the right sign. So rev-vdW-DF2 missed our pass mark (0.2 eV and 25%, with differences under 50% off and 85% right in sign). RPBE met it. Trends between faces are barely tested. No measured case had a halogen, a precursor or a large ligand, or was on Mo or a silicide.", "In all 26 whole reactions that were checked against tabulated enthalpies (of metal halides, carbonyls and RuO₄), all four methods put the way from the gaseous precursor to the film too far uphill, by a mean 1.6 to 1.9 eV a molecule (47% to 57% of the mean size). Their spread doesn't show this error, and how it's shared among the steps is unknown.", "A random 162 steps were searched again on PET-MAD alone, about three times as hard and from another seed. In rev-vdW-DF2 its top was over 0.1 eV lower (about 14% of a typical barrier) in 24, and that much higher in 11. Only 10 of the lower ones were converged saddles that lead to the products, and those were at most 0.5 eV lower.", "As a test of the program alone, VASP made r²SCAN+rVV10 single points on the same structures for 1099 steps of smaller fragments without spin. Its barriers differed from our DFT code's by a mean 0.004 eV (0.6% of their mean size), and by at most 0.03."], "outcome": "The top is a saddle that was converged on DFT's forces, with a negative curvature along its mode. DFT relaxations from its two sides gave the structures before and after it. Those could stop at 0.05 eV/Å, so either may be a shelf and no true minimum.", "top_above_the_reactants_eV": {"rev-vdW-DF2": 1.15, "r²SCAN+rVV10": 1.23, "optB88-vdW": 1.21, "RPBE": 1.19, "range": "0.08 eV, 7% of their mean size (0.08 eV without RPBE)"}, "top_above_the_free_molecule_eV": {"rev-vdW-DF2": -1.49, "r²SCAN+rVV10": -2.31, "optB88-vdW": -1.7, "RPBE": 1.19, "range": "3.50 eV, 209% of their mean size (0.82 eV without RPBE)", "signs": "differ, but only by RPBE's"}, "reaction_energy_eV": {"rev-vdW-DF2": -4.15, "r²SCAN+rVV10": -3.77, "optB88-vdW": -4.16, "RPBE": -3.34, "range": "0.82 eV, 21% of their mean size (0.39 eV without RPBE)", "signs": "agree"}, "rates": {"about": "By transition-state theory, at kT/h over the highest in free energy of the top and the two sides, with no tunnelling, diffusion or count of equivalent paths. Where two fragments meet, a constant is per site, and is to be multiplied by both coverages. The adsorbate's atoms vibrate harmonically on a rigid slab, with imaginary modes and those under 50 cm⁻¹ raised to that, which understates the entropy of what is loosely bound.", "°C": [200, 300, 400], "forward": {"rev-vdW-DF2_zero_point_change_to_the_top_eV": -0.19, "rev-vdW-DF2_prefactor_over_the_top_at_300_°C_per_s": "3.6e+12", "log10_rate_constant_per_s": {"rev-vdW-DF2": [2.2, 4.1, 5.4], "r²SCAN+rVV10": [1.3, 3.3, 4.8], "optB88-vdW": [1.6, 3.5, 4.9], "RPBE": [1.8, 3.8, 5.1], "range": [0.9, 0.8, 0.6], "range_without_RPBE": [0.9, 0.8, 0.6]}}, "backward": {"rev-vdW-DF2_zero_point_change_to_the_top_eV": -0.04, "rev-vdW-DF2_prefactor_over_the_top_at_300_°C_per_s": "6.5e+13", "log10_rate_constant_per_s": {"rev-vdW-DF2": [-42.2, -32.4, -25.5], "r²SCAN+rVV10": [-39.1, -29.8, -23.3], "optB88-vdW": [-43.0, -33.1, -26.1], "RPBE": [-34.0, -25.6, -19.7], "range": [9.0, 7.5, 6.4], "range_without_RPBE": [3.9, 3.3, 2.8]}}, "from_the_gas": {"about": "Of an ideal gas that is trapped at every collision, and then either leaves or takes this step, on 15 sites a nm².", "collisions_per_site_and_s_at_10_Pa": [4400.0, 4000.0, 3700.0], "log10_chance_per_collision": {"rev-vdW-DF2": [0.0, 0.0, 0.0], "r²SCAN+rVV10": [0.0, 0.0, 0.0], "optB88-vdW": [0.0, 0.0, 0.0], "RPBE": [-18.5, -16.7, -15.3], "range": [18.5, 16.7, 15.3], "range_without_RPBE": [0.0, 0.0, 0.0]}}}, "in_rev-vdW-DF2": {"apart": {"Ni(iPr-dad)2*": "N to 1 Al (×2); C to 1 Al (×2)", "Ni(CH3CH(CH2)NCHCHNCH(CH3)CH3)(iPr-dad)*": "Ni to 1 Al; C to 1 Al (×2); N to 1 Al (×3); N to 2 Al", "H*": "H to 1 Al"}, "along_the_path": {"before": {"eV_against_the_top_on_the_structures_mesh": -1.08, "parting_C8–H11_Å": 1.1, "bonded": "N to 1 Al (×2); C to 1 Al (×2)"}, "top": {"eV_against_the_top_on_the_structures_mesh": 0.0, "parting_C8–H11_Å": 1.55, "bonded": "C to 1 Al (×3); H to 1 Al; N to 1 Al (×2)"}, "after": {"eV_against_the_top_on_the_structures_mesh": -1.87, "parting_C8–H11_Å": 3.35, "bonded": "C to 1 Al (×3); H to 1 Al; N to 1 Al (×2)"}}, "at_the_top": {"bonds_to_the_slab_Å": {"C8–Al(s)": [2.24], "H11–Al(s)": [1.78], "N12–Al(s)": [2.0], "C13–Al(s)": [2.05], "C15–Al(s)": [2.1], "N17–Al(s)": [1.97]}, "own_bonds_Å": {"C2–C6": 1.53, "C6–C8": 1.53, "Ni1–N12": 1.99, "C6–N12": 1.49, "N12–C13": 1.51, "C13–C15": 1.56, "Ni1–N17": 2.1, "C15–N17": 1.51, "N17–C18": 1.51, "C18–C20": 1.52, "C18–C24": 1.53, "C28–C32": 1.53, "C32–C34": 1.53, "Ni1–N38": 1.91, "C32–N38": 1.47, "N38–C39": 1.33, "C39–C41": 1.4, "Ni1–N43": 2.06, "C41–N43": 1.32, "N43–C44": 1.48, "C44–C46": 1.54, "C44–C50": 1.54}, "bader_charge_e": -3.1, "bader_charges_e": {"Ni1": 0.8, "C2": 0.02, "C6": 0.32, "C8": -0.4, "N12": -1.22, "C13": -0.33, "C15": -0.32, "N17": -1.25, "C18": 0.32, "C20": -0.0, "C24": -0.01, "C28": 0.01, "C32": 0.35, "C34": 0.01, "N38": -1.07, "C39": 0.46, "C41": 0.5, "N43": -1.06, "C44": 0.34, "C46": 0.03, "C50": 0.02}, "work_function_eV": {"clean": 4.24, "with_it": 3.28}, "moment_of_the_cell_μB": 0.82, "largest_move_of_a_slab_atom_Å": 0.22, "wavenumbers_cm-1": "1372i 44 53 57 67 72 79 90 96 102 116 120 125 127 153 163 167 180 189 204 207 218 221 231 236 244 255 259 267 271 278 288 302 339 358 381 394 404 411 423 426 445 453 483 493 500 530 544 554 584 598 619 631 704 719 752 788 809 821 844 850 858 871 884 888 901 910 913 914 918 922 930 956 967 1000 1001 1030 1055 1063 1076 1081 1086 1090 1099 1107 1117 1130 1138 1145 1149 1157 1213 1242 1248 1251 1260 1269 1278 1285 1297 1307 1330 1334 1338 1346 1351 1354 1356 1363 1364 1371 1398 1413 1416 1420 1425 1429 1432 1433 1435 1437 1439 1442 1451 1459 1471 1474 1501 2525 2673 2853 2887 2914 2920 2929 2931 2933 2941 2943 2945 2945 2954 2976 2980 2983 2986 2993 3000 3002 3003 3006 3010 3011 3028 3035 3040 3059 3060 3070", "structure_Å": "Ni1 0.00 0.00 3.04; C2 -0.50 -3.17 3.88; H3 -0.94 -2.41 4.55; H4 0.57 -3.26 4.10; H5 -0.96 -4.15 4.09; C6 -0.75 -2.81 2.42; H7 -0.37 -3.70 1.83; C8 -2.25 -2.68 2.16; H9 -2.59 -1.64 2.13; H10 -2.80 -3.15 2.99; H11 -3.14 -3.72 1.42; N12 0.04 -1.65 1.93; C13 1.50 -2.05 1.82; H14 1.73 -2.74 2.64; C15 2.50 -0.86 1.90; H16 3.15 -1.02 2.77; N17 1.80 0.47 2.07; C18 2.51 1.32 3.10; H19 2.47 0.72 4.01; C20 1.75 2.62 3.36; H21 1.76 3.27 2.47; H22 2.24 3.17 4.18; H23 0.71 2.42 3.64; C24 3.99 1.61 2.88; H25 4.56 0.74 2.54; H26 4.17 2.44 2.17; H27 4.43 1.94 3.84; C28 -4.05 0.74 3.65; H29 -4.85 1.16 3.01; H30 -4.03 -0.35 3.49; H31 -4.32 0.94 4.69; C32 -2.72 1.38 3.28; H33 -2.59 1.25 2.17; C34 -2.71 2.89 3.55; H35 -3.53 3.38 3.00; H36 -2.84 3.09 4.62; H37 -1.76 3.34 3.22; N38 -1.55 0.73 3.88; C39 -1.57 0.62 5.21; H40 -2.42 0.96 5.81; C41 -0.43 0.07 5.81; H42 -0.38 -0.05 6.90; N43 0.55 -0.30 5.01; C44 1.76 -0.84 5.67; H45 2.43 -1.18 4.85; C46 1.50 -2.05 6.58; H47 0.97 -2.86 6.05; H48 0.89 -1.77 7.45; H49 2.45 -2.45 6.95; C50 2.49 0.24 6.49; H51 3.46 -0.14 6.83; H52 1.89 0.51 7.37; H53 2.66 1.16 5.90; Al(s) -2.47 -2.97 -0.05; Al(s) -0.41 -1.00 0.10; Al(s) 1.63 -2.98 -0.01; Al(s) 3.59 -0.92 0.10; Al(s) 1.60 1.09 0.21"}}, "notes": ["Ni(iPr-dad)2* is taken as it lands from the gas, with no full bond from its Ni to the slab. A form with one may be much lower, and may be the one in which it lands on another face.", "Whatever has over nine atoms other than H is in a wider cell than the rest. Each energy is taken against its own cell's clean slab."], "run_times": ["a search for a fragment's poses with the learned potential PET-MAD (179 atoms): 2,084 s on 16 vCPUs (AMD EPYC).", "a search for a step's saddles with the learned potential PET-MAD (179 atoms): 3,501 s on 16 vCPUs (AMD EPYC).", "rev-vdW-DF2 search for a saddle and its ends in our DFT code, with the learned potential PET-MAD choosing the steps, 2 runs (179 atoms): 6,409 to 18,368 s each on 16 vCPUs (AMD EPYC, Intel Xeon).", "rev-vdW-DF2 relaxation of a slab in our DFT code (126 atoms): 69 s on 16 vCPUs (Intel Xeon).", "rev-vdW-DF2 single point on a slab in our DFT code, with a search for lower electronic states, 2 runs (126 atoms): 56 to 1,028 s each on 16 vCPUs (Intel Xeon).", "r²SCAN+rVV10 single point on a slab in our DFT code, with a search for lower electronic states (126 atoms): 351 s on 16 vCPUs (AMD EPYC).", "optB88-vdW single point on a slab in our DFT code, with a search for lower electronic states (126 atoms): 435 s on 16 vCPUs (Intel Xeon).", "RPBE single point on a slab in our DFT code, with a search for lower electronic states (126 atoms): 76 s on 16 vCPUs (AMD EPYC).", "searches for saddles and their ends with a learned potential, and not DFT (179 atoms): 35 s on one shared H100.", "rev-vdW-DF2 single point on a slab in our DFT code, with a search for lower electronic states (179 atoms): 390 s on 32 vCPUs (AMD EPYC).", "r²SCAN+rVV10 single point on a slab in our DFT code, with a search for lower electronic states (179 atoms): 1,014 s on 32 vCPUs (AMD EPYC).", "optB88-vdW single point on a slab in our DFT code, with a search for lower electronic states (179 atoms): 402 s on 32 vCPUs (AMD EPYC).", "RPBE single point on a slab in our DFT code, with a search for lower electronic states (179 atoms): 338 s on 32 vCPUs (AMD EPYC).", "rev-vdW-DF2 force constants of an adsorbate by finite differences in our DFT code, 9 runs (179 atoms): 1,737 to 6,460 s each on 16 vCPUs (AMD EPYC, Intel Xeon)."]}